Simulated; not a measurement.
{"formula": "Sr2MgMoO6", "space_group": "I4/m", "property": "point defect", "of": {"defect": "Mg on Sr's site"}, "method": {"name": "r²SCAN supercell at one k-point, searched from several starting structures in PBEsol, corrected for its size, and set against HSE06's band edges", "program": "VASP 6.6.1, with our DFT code for the band edges and the permittivity, and pydefect 0.10.1 for the correction"}, "notes": ["Charges from +2 to −2 were calculated, in a supercell of 60 atoms whose images lie 9.6 Å apart. There, at one mean-value k-point, away from Γ, VASP relaxed 19 defect structures with PBEsol, and then, with r²SCAN, the best at each charge that the defect held. A relaxation stops, often at its first step in the second functional, once it is predicted to gain under 4 meV more in the first or 8 meV in the second, and that gain is counted. One that runs out of steps may have up to 50 meV left. The size correction (after Kumagai and Oba) uses a static permittivity of 21 to 25 by axis.", "O₂ is taken as no richer than at 1000 K and 1 bar, and all else is at 0 K.", "The remaining notes are on the crystal's structure and ground state.", "A measured crystal that otherwise matches it is reported with a distortion to a lower symmetry, which the calculated one lacks.", "The gap in r²SCAN is typically 20 to 30% too narrow, by our tests."], "structure": {"cell": {"a": 5.559, "c": 7.959}, "sites": [["Sr", "4d", 0, 0.5, 0.25], ["Mg", "2a", 0, 0, 0], ["Mo", "2b", 0, 0, 0.5], ["O", "4e", 0, 0, 0.259], ["O", "8h", 0.2239, 0.2946, 0]], "relaxed_in": "r²SCAN", "starting_structure": "a measured one from the Crystallography Open Database"}, "values": {"host_band_gap_eV": 3.54, "stable_charges": [2, 0], "transition_levels": [{"charges": "+2/0", "above_valence_band_eV": 0.79, "below_conduction_band_eV": 2.75}], "formation_energy_with_fermi_level_at_valence_band_top_eV": {"+2": 0.58, "0": 2.15}, "formation_energy_with_fermi_level_in_mid_gap_eV": 2.15, "growth_for_these_energies": {"favours_the_defect": "most", "chemical_potentials_from_elements_at_0_K_eV": {"Mg": -2.54, "Sr": -3.0}, "in_equilibrium_with": ["solid MgO from the Materials Project", "solid SrMoO₄ from the Materials Project"]}, "opposite_growth": {"chemical_potentials_from_elements_at_0_K_eV": {"Mg": -5.1, "Sr": -4.85}, "in_equilibrium_with": ["solid Sr₃MoO₆ (structure by analogy)"], "adds_to_formation_energy_eV": 0.71}}, "ground_state": {"method": "r²SCAN", "program": "our DFT code", "energy_above_hull_meV_per_atom": 0, "magnetic_order": "none"}, "notes_on_the_results": {"notes": ["Aligned by the mean electrostatic potential, HSE06's valence-band top lies 0.73 eV below r²SCAN's, and its conduction-band bottom 0.24 eV above r²SCAN's, whose gap is 2.57 eV with the supercell's settings. Unless it is said below, a deep level stays put while those edges move, so its depth changes by that edge's shift.", "The level (+2/0) takes more than one electron at once (negative U), and there the charge +1 lies 0.14 eV higher with its hole self-trapped (and its self-interaction taken out).", "At a charge of 0, it has 6 O at 2.07 to 2.70 Å, where Sr had 12 O at 2.61 to 3.00 Å (of which 6 O are now 3.31 to 3.55 Å away), and lies 0.8 Å off the site. At a charge of +2, it has 8 O at 2.08 to 2.93 Å, where Sr had 12 O at 2.61 to 3.00 Å (of which 4 O are now 3.24 to 3.46 Å away), and lies 0.6 Å off the site, and one O atom has moved 1.5 Å off its site, and two O have formed a bond of 1.50 Å.", "The following capture's numbers are only for information, and aren't settled, since one of its two states is never stable. At a charge of +1 the defect can capture an electron from the conduction-band bottom, which frees 2.90 eV. The atoms then move, by 2.8 amu^½ Å in mass-weighted distance, and give 1.14 eV to phonons, so the emission peaks at 1.76 eV. Of that relaxation, 0.38 eV is the correction for the cell's size, mostly for the ions' polarisation beyond it. The motion and its forces are only those within the cell. By the forces that set off that motion, the phonons' mean energy is 50 meV, and so the Huang–Rhys factor is 23. That makes the band 0.56 eV wide at half its height in the cold, and 0.65 eV at 300 K. The two states' parabolas cross 0.68 eV up, which is the classical barrier to capture without light. Any error in HSE06's gap passes into these energies. This capture is at the level (+1/0), 0.64 eV above the valence-band top and 2.90 eV below the conduction-band bottom. That isn't among the levels above, since the state at a charge of +1 misses being stable by 0.14 eV where it comes nearest. In that state the hole traps itself. 74% of its orbital is on one O, with 6% on another O nearby. The first O's bond to Mo, of 1.96 Å, lengthens by 0.26 Å, its 2 bonds to Mg, of 2.10 to 2.13 Å, lengthen by 0.01 Å, and its 2 bonds to Sr, of 2.89 Å, lengthen by 0.10 Å.", "With the Fermi level at the valence-band top, the formation energy is 1.51 eV at a charge of +1. By these runs that charge is never stable.", "By this method, but for the move of the valence-band top to HSE06's, the last hole at a charge of +2 is bound hardly more deeply, if at all, than one that traps itself in the perfect crystal, which gains 0.55 eV with its self-interaction avoided. So it may belong or pass to the host, and that charge may not be stable. An electron that might trap itself beside it wasn't sought. This Mg has no valence electron left to give once the defect's charge is 0, so at +2 the further holes are on the host's atoms. Only the nearest neighbours are listed, so longer bonds may be left out. In such a compound of Mo, HSE06's gap may be too wide as well as too narrow, and the levels' depths err with it. The edges' error also passes into the formation energies of charged states, and of those with a shallow or localised carrier.", "The remaining notes are on the crystal's structure and ground state.", "The crystal's relaxation began in space group P-1 with 10 atoms in the primitive cell, and ended within 0.03 Å of the higher symmetry of space group I4/m."], "on_the_method": {"known_error": "This sort of defect wasn't checked systematically, but donors' levels deeper than 0.1 eV were 0.4 eV from measured ones on average, and anion vacancies' 0.6 eV; formation energies were 0.5 eV off for Schottky and Frenkel pairs, nearly all in halides, and a like calculation of neutral oxygen vacancies was 0.8 eV off."}}, "run_times": {"this_property": ["Our DFT code, r²SCAN single point (10 atoms, 4×4×4 k-mesh): 7 s on 4 vCPUs (AMD EPYC).", "Our DFT code, r²SCAN single point (10 atoms, 7×7×7 k-mesh): 10 s on 16 vCPUs (AMD EPYC).", "Our DFT code, HSE06 single point with band energies (10 atoms, 4×4×4 k-mesh, bands at 1 k-point): 35 s on 16 vCPUs (AMD EPYC).", "Our DFT code, r²SCAN single point with band energies (10 atoms, 210 k-points, bands at 4 k-points): 16 s on 4 vCPUs (AMD EPYC).", "Our DFT code, r²SCAN DFPT Γ-point phonons, permittivity and Born charges with their ground state (10 atoms, 5×5×5 k-mesh, further k-points of its own for the field's response): 34 s on 16 vCPUs (AMD EPYC).", "pydefect, finite-size charge corrections, 31 runs: 2 to 4 s each on 4 vCPUs (AMD EPYC), summing to 87 s.", "Its runs, timed or not, include those on the perfect crystal, and any on an element, but not those behind its hull of competing phases."]}}